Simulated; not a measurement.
{"formula": "MnMoSe4", "space_group": "P-6m2", "property": "a calculation that gave no result", "of": {"calculation": "magnetocrystalline anisotropy", "settings": {"functional": "r2SCAN", "self-consistent": false}}, "method": {"name": "magnetocrystalline anisotropy, for the crystal as relaxed in r²SCAN+rVV10", "program": "dft"}, "notes": ["The remaining notes are on the crystal's structure and ground state.", "Without a U, the gap in r²SCAN+rVV10 of a compound with moments on an open d shell can be several times too narrow.", "r²SCAN+rVV10 can choose the wrong magnetic order, or give one to a crystal that really has none."], "caution": "The crystal's structure or ground state is in some doubt; see the notes after the results.", "structure": {"cell": {"a": 3.356, "c": 12.739}, "sites": [["Mn", "1a", 0, 0, 0], ["Mo", "1d", "1/3", "2/3", 0.5], ["Se", "2g", 0, 0, 0.3712], ["Se", "2h", "1/3", "2/3", 0.1184]], "relaxed_in": "r²SCAN+rVV10", "starting_structure": "a calculated one from the Open Quantum Materials Database"}, "ground_state": {"method": "r²SCAN+rVV10", "program": "dft", "energy_above_hull_meV_per_atom": 75, "magnetic_order": "antiferromagnetic"}, "notes_on_the_results": {"notes": ["The anisotropy is not settled, since spin–orbit coupling cants the spins or mixes the levels too strongly for second variation to hold. Second variation gives K = 0.181 MJ/m³, which isn't given as a value. Spin–orbit coupling is added to the collinear state by second variation. In r²SCAN the spin moments within atomic spheres are Mn ±3.00, Se2 ±0.05 μB. Without spin–orbit coupling, and on a rough k-mesh, the gap is about 0.5 eV. The finest k-mesh has 256 points, with 265 empty bands and a smearing of 0.05 eV.", "The remaining notes are on the crystal's structure and ground state.", "A non-collinear magnetic order, of which none was calculated, is likely to be lower.", "In its magnetic order, a distortion strains the crystal by up to 0.2% and shifts atoms by up to 0.04 Å, which is averaged out in the structure that is given."]}, "run_times": {"this_calculation": ["r²SCAN single point with force-theorem magnetic anisotropy, 2 runs (24 atoms, 32 k-points, spin-polarised): 3.6 min and 17 min (256-point k-mesh for the non-self-consistent bands) on 16 vCPUs (AMD EPYC).", "pymatgen, Ewald sums of magnetic dipoles: 1 s on 4 vCPUs (AMD EPYC).", "Together these used 5.6 vCPU-hours."]}}